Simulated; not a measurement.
{"formula": "V2O5", "space_group": "Pmmn", "property": "point defect", "of": {"defect": "O vacancy", "site": ["O", "4e", 0.25, 0.1032, 0.4852]}, "method": {"name": "DD-RSH-CAM supercell at one k-point, with the atoms relaxed from where r²SCAN+rVV10 left them after a search in PBEsol, and corrected for its size, with r²SCAN+rVV10's changes of energy in a larger supercell of 224 atoms", "program": "Our DFT code for the hybrid's energies, with VASP 6.6.1 for the search and the defect's orbitals, our DFT code for the band gap and the permittivities, and pydefect 0.10.1 for the correction", "known_error": "Seven anion vacancies' levels were 0.2 eV from measured ones on average; those tests had no larger supercell and no relaxation in the hybrid. Those checks against measurement, and any on this hybrid's levels in the notes, took its energies from VASP, and weren't repeated with our DFT code's, which are used here."}, "notes": ["Only the nearest neighbours are listed, so longer bonds may be left out. An element's sites are numbered in the order in which the structure lists them.", "The remaining notes are on the crystal's structure and ground state.", "A real form can lie above another if it is made at high pressure or temperature. DFT can also misrank two forms, as r²SCAN puts rutile above anatase, and hcp Co above bcc.", "In our tests on thirteen oxides of pentavalent V, the gap in r²SCAN was from 13% narrower than the measured one to 30% wider, and more often wider."], "caution": "Some of these results are doubtful; see the notes after them.", "values": {"host_band_gap_eV": 4.87, "stable_charges": [2, 1, 0], "further_charges_may_be_stable": true, "transition_levels": [{"charges": "+2/+1", "above_valence_band_eV": 1.92, "below_conduction_band_eV": 2.95}, {"charges": "+1/0", "above_valence_band_eV": null, "below_conduction_band_eV": null}], "capture_of_a_carrier": {"charge_before": 1, "captures": "hole", "zero_phonon_line_eV": 1.92, "relaxation_energy_eV": 0.99, "mean_phonon_energy_meV": 94, "huang_rhys_factor": 10.5, "classical_barrier_to_nonradiative_capture_eV": 0.22, "emission_peak_if_radiative_eV": 0.93, "emission_width_at_300_K_eV": 0.74}}, "structure": {"origin_choice": 2, "cell": {"a": 3.535, "b": 11.564, "c": 4.222}, "sites": [["V", "4e", 0.25, 0.1018, 0.1118], ["O", "2a", 0.25, 0.25, 1.0064], ["O", "4e", 0.25, 0.1032, 0.4852], ["O", "4e", 0.25, 0.5687, 0.9962]], "relaxed_in": "r²SCAN+rVV10", "starting_structure": "a calculated one from the Materials Project"}, "ground_state": {"method": "r²SCAN+rVV10", "program": "our DFT code", "energy_above_hull_meV_per_atom": 13, "magnetic_order": "none"}, "notes_on_the_results": {"notes": ["Charges from +2 to 0 were calculated, in a supercell of 112 atoms whose images lie 11.0 Å apart. There, at one mean-value k-point, away from Γ, VASP relaxed 15 defect structures with PBEsol, and then, with r²SCAN+rVV10, the best at each charge that the defect held. A relaxation stops, often at its first step in the second functional, once it is predicted to gain under 4 meV more in the first or 8 meV in the second, and that gain is counted. One that runs out of steps may have up to 50 meV left. The size correction (after Kumagai and Oba) uses a static permittivity of 5 to 27 by axis. Each of three sites of O had its own search through the charges. The numbers here are for the site O2, on which the defect costs least in r²SCAN+rVV10, to within 0.1 eV, in mid-gap.", "VASP then relaxed the perfect cell and two of the defect's structures in DD-RSH-CAM, on the same lattice but without dispersion forces. The perfect cell's atoms moved by up to 0.10 Å, which gained 4.77 eV, and the defect's structures were given the same moves beforehand. The valence-band top is the perfect cell's highest level, moved by r²SCAN's step from its k-point to the true top. The gap of 4.87 eV is DD-RSH-CAM's by our DFT code on r²SCAN's structure, plus the 0.39 eV by which relaxing widened it at the cell's k-point. DD-RSH-CAM's share of exact exchange falls from 100% at short range to 19% at long range, which is the inverse of the crystal's electronic permittivity, and is half way between at 0.4 Å. Where a band edge is made of d levels whose shell isn't full, DD-RSH-CAM's gap can be far too wide: by 1 to 3 eV in the monoxides from MnO to NiO (Liu et al., 2020, J. Phys.: Condens. Matter 32, 015502). In our tests it is 0.7 eV too wide in TiO₂, whose shell is empty, and in LiCoO₂, whose cobalt has no moment, it is 6.5 eV where HSE06 gives 4.2. Our DFT code then relaxed each of VASP's DD-RSH-CAM supercells further, with its own PAW files, starting from VASP's spins, and sought no other spin. The hybrid's structures, energies and forces, the potentials for its size corrections and the perfect cell's moves, gain and levels are all our DFT code's. VASP's runs give only the shapes and heights of the defect's orbitals, which decide whether a state counts, and the atoms' shares of the spin.", "With r²SCAN+rVV10, VASP also relaxed the states that are stable or nearly so in a larger supercell, of 224 atoms whose images lie 14.3 Å apart, and corrected them likewise. That changed their energies by +0.14 eV at +2 and +0.08 eV at +1. DD-RSH-CAM wasn't run in that cell, and its energies at those charges are given the same changes.", "As the Fermi level rises through the gap, the defect's charge goes from +2 to +1, then 0. (+2/+1) lies 1.92 eV above the valence-band top and 2.95 eV below the conduction-band bottom. (+1/0) isn't settled: at a charge of 0, a further electron may well be held like the one before it, but this method can't show by how much. It isn't known whether the defect can turn negative.", "Counting from the valence-band top, the study from r²SCAN+rVV10's energies, in HSE06's gap of 3.3 eV, has (+2/+1) at 2.41 eV; (+1/0) not settled. That puts (+2/+1) 0.85 eV below HSE06's conduction-band bottom. That study's energy at a charge of +1 isn't plain r²SCAN's, whose self-interaction tends to spread a carrier. The trapped electron's energy is taken from its orbital, as calculated in the same structure without that carrier.", "At a charge of +2, its nearest V (at first 1.51 Å away) moves about 0.9 Å outwards. At a charge of +1, with one unpaired electron and 93% of the atoms' spin on one V, one V atom nearby moves 1.0 Å away from the site, and then has 4 O at 1.60 to 1.83 Å.", "With self-interaction taken out, the study in r²SCAN traps an electron 0.85 eV from the conduction-band bottom, at a charge of +1. Methods can differ by half an eV or more on such a carrier, even on one structure.", "At a charge of +1 the defect can capture a hole from the valence-band top, which frees 1.92 eV. The atoms then move, and give 0.99 eV to phonons, so the emission peaks at 0.93 eV. Of that relaxation, 0.09 eV is the correction for the cell's size, mostly for the ions' polarisation beyond it. The motion and its forces are only those within the cell. By the forces that set off that motion, the phonons' mean energy is 94 meV, and so the Huang–Rhys factor is 11. That makes the band 0.72 eV wide at half its height in the cold, and 0.74 eV at 300 K. The two states' parabolas cross 0.22 eV up, which is the classical barrier to capture without light. Any error in DD-RSH-CAM's gap passes into these energies. Stiff modes rule the phonons' mean energy, so the Huang–Rhys factor is a lower bound. This hybrid's light wasn't checked against measurement.", "The levels on the other sites are only for information, and are from r²SCAN+rVV10's energies in the first supercell, counted from HSE06's valence-band top. On O1 it costs 0.07 eV more in mid-gap, and has (+2/+1) at 2.57 eV; (+1/0) not settled. On O3 it costs 2.01 eV more in mid-gap, and has (+2/0) unsettled at 2.58 eV. So a lower state on another site may have been missed.", "The remaining notes are on the crystal's structure and ground state.", "The crystal's relaxation moved far from the starting structure.", "The crystal lies 13 meV per atom above another structure of this formula, one from our own calculations in space group P4/n."]}, "run_times": {"this_property": ["Our DFT code, r²SCAN DFPT permittivity and Born charges with their ground state (14 atoms, 100 k-points, further k-points of its own for the field's response): 14 s on 16 vCPUs (AMD EPYC).", "Our DFT code, RPA@r²SCAN dielectric matrix at one q-point with its ground state (14 atoms, 4 k-points, 720 empty bands, 150 eV screening cutoff): 15 s on 16 vCPUs (AMD EPYC).", "Our DFT code, DD-RSH-CAM single point (14 atoms, 64 k-points): 62 s on 16 vCPUs (AMD EPYC).", "Our DFT code, DD-RSH-CAM's screened stand-in single point with band energies (14 atoms, 64 k-points, bands at 3 k-points): 1.7 min on 16 vCPUs (AMD EPYC).", "Our DFT code, r²SCAN single point, 2 runs (14 atoms): 8 s (48 k-points) and 14 s (224 k-points) on 4 vCPUs (AMD EPYC).", "Our DFT code, r²SCAN single point with band energies (14 atoms, 48 k-points, bands at 97 k-points): 6 s on 16 vCPUs (AMD EPYC).", "Our DFT code, r²SCAN single point with band energies, 3 runs (14 atoms): from 8 s (48 k-points, bands at 8 k-points) to 13 s (120 k-points, bands at 4 k-points) on 4 vCPUs (AMD EPYC), summing to 31 s.", "Our DFT code, HSE06 single point with band energies (14 atoms, 64 k-points, bands at 3 k-points): 50 s on 16 vCPUs (AMD EPYC).", "Our DFT code, r²SCAN DFPT Γ-point phonons, permittivity and Born charges with their ground state (14 atoms, 100 k-points, further k-points of its own for the field's response): 26 s on 16 vCPUs (AMD EPYC).", "pydefect, finite-size charge corrections, 36 runs: 2 to 8 s each on 4 vCPUs, summing to 2.2 min.", "pydefect, finite-size charge corrections, 2 runs: 2 to 4 s each on 16 vCPUs.", "Our DFT code, DD-RSH-CAM single point of a supercell, 2 runs (1 k-point): 5.0 min (111 atoms) and 5.8 min (112 atoms) on 16 vCPUs (Intel Xeon).", "Our DFT code, DD-RSH-CAM further relaxation of a supercell's atoms, 3 runs (1 k-point): from 16 min (111 atoms, 5 steps) to 40 min (111 atoms, spin-polarised, 5 steps) on 16 vCPUs (Intel Xeon), summing to 77 min.", "Its runs, timed or not, include those on the perfect crystal, and the semilocal search for the defect's structures."]}}